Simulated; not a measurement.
{"formula": "Na5Ca2Fe3(PO4)6", "space_group": "P1", "property": "Bader charges", "method": {"name": "r²SCAN+U (U = 2.5 eV on Fe), with Bader's analysis of the density", "program": "our DFT code", "known_error": "In our tests on over 100 crystals, our DFT code's and VASP's mean charges of an element differed by 0.01 e in the median, and by about 0.3 e at most, in perchlorates, where our DFT code's match a calculation with all the electrons."}, "notes": ["Sites are numbered by element in the order of the structure's list, and are given only where an element's atoms differ by 0.05 e or more.", "A Bader charge is not an oxidation state: in a salt it's usually smaller, and in an alloy it also counts how the atoms share the space.", "Our own script averages the atoms' charges, and gives any maximum of the density on a bond between two like atoms of a non-metal or metalloid to those atoms.", "The remaining notes are on the crystal's structure and ground state.", "In our tests on oxides, the gap in r²SCAN with a U missed measured ones by 0.5 eV on average, and was about as often too wide as too narrow.", "r²SCAN+U can choose the wrong magnetic order, or give one to a crystal that really has none."], "structure": {"cell": {"a": 6.467, "b": 8.693, "c": 8.999, "alpha": 91.2, "beta": 107.44, "gamma": 106.44}, "sites": [["Na", "1a", 0, 0, 0], ["Na", "1a", 0.0508, 0.7074, 0.2917], ["Na", "1a", 0.2684, 0.4687, 0.5095], ["Na", "1a", 0.509, 0.9563, 0.0363], ["Na", "1a", 0.7923, 0.4905, 0.5044], ["Ca", "1a", 0.5255, 0.2546, 0.7498], ["Ca", "1a", 0.5762, 0.8663, 0.6329], ["Fe", "1a", 0.1097, 0.5835, 0.9452], ["Fe", "1a", 0.4037, 0.3472, 0.0827], ["Fe", "1a", 0.9081, 0.0293, 0.4075], ["P", "1a", 0.0118, 0.2454, 0.7412], ["P", "1a", 0.1363, 0.8396, 0.6847], ["P", "1a", 0.4089, 0.1187, 0.3683], ["P", "1a", 0.5179, 0.6871, 0.2722], ["P", "1a", 0.6298, 0.6269, 0.8922], ["P", "1a", 0.8994, 0.3108, 0.1619], ["O", "1a", 0.053, 0.2246, 0.5821], ["O", "1a", 0.0828, 0.3701, 0.0768], ["O", "1a", 0.1068, 0.7816, 0.8422], ["O", "1a", 0.1566, 0.705, 0.5842], ["O", "1a", 0.1918, -0.0046, 0.3828], ["O", "1a", 0.2239, 0.2268, 0.8683], ["O", "1a", 0.3183, 0.7173, 0.1416], ["O", "1a", 0.3533, 0.9837, 0.7293], ["O", "1a", 0.3623, 0.1509, 0.1934], ["O", "1a", 0.4245, 0.5421, 0.9498], ["O", "1a", 0.4742, 0.2721, 0.4788], ["O", "1a", 0.4618, 0.6891, 0.4229], ["O", "1a", 0.5526, 0.5201, 0.2491], ["O", "1a", 0.5833, 0.541, 0.73], ["O", "1a", 0.5992, 0.037, 0.4123], ["O", "1a", 0.6512, 0.8059, 0.8905], ["O", "1a", 0.6625, 0.2907, 0.0359], ["O", "1a", 0.7385, 0.8165, 0.2726], ["O", "1a", 0.8022, 0.1236, 0.7598], ["O", "1a", 0.8516, 0.6075, 0.0068], ["O", "1a", 0.8912, 0.1374, 0.2045], ["O", "1a", 0.9288, 0.8944, 0.5963], ["O", "1a", 0.9483, 0.4259, 0.3037], ["O", "1a", 0.9786, 0.4147, 0.7592]], "relaxed_in": "r²SCAN+U (U = 2.5 eV on Fe)", "starting_structure": "a calculated one from the Materials Project"}, "values": {"mean_charges_e": {"Na": 0.9, "Ca": 1.65, "Fe": 2.02, "P": 3.87, "O": -1.55}, "charges_of_unlike_sites_e": {"O1": -1.54, "O2": -1.52, "O3": -1.52, "O4": -1.59, "O5": -1.52, "O6": -1.54, "O7": -1.52, "O8": -1.58, "O9": -1.53, "O10": -1.52, "O11": -1.59, "O12": -1.58, "O13": -1.49, "O14": -1.59, "O15": -1.54, "O16": -1.59, "O17": -1.52, "O18": -1.52, "O19": -1.58, "O20": -1.51, "O21": -1.54, "O22": -1.54, "O23": -1.59, "O24": -1.53}, "mean_basin_volumes_Å3": {"Na": 8.7, "Ca": 11.4, "Fe": 7.8, "P": 2.8, "O": 14.7}}, "ground_state": {"method": "r²SCAN+U", "program": "our DFT code", "energy_above_hull_meV_per_atom": 0, "magnetic_order": "antiferromagnetic"}, "run_times": {"this_property": ["Our DFT code, r²SCAN+U single point with Bader charges (80 atoms, 45 k-points, spin-polarised): 12 min on 16 vCPUs (Intel Xeon)."]}}